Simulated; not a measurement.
{"material": "amorphous Hf₁O₁.₇₁N₀.₁₉ on monolayer WSe₂", "family": "amorphous insulators on monolayer channels", "design": {"channel": "WSe2", "host": "Hf", "guest": null, "share": 0.3, "nitrogen": 0.1}, "what": "one periodic stack of amorphous Hf₁O₁.₇₁N₀.₁₉ and monolayer WSe₂, with two interfaces", "formula": "Hf41W12H8N8O74Se24", "method": "A stack is periodic, with one perfect trigonal prismatic sheet of 12 formula units between the two faces of a film of the insulator. The film was melted and quenched alone by the learned potential PET-MAD, with every mass set to 25 u, and four hydrogens on each face, which extra anions balance (two H₂O in an oxide). Restraints kept it within 21 Å, the anions apart, and each hydrogen on an anion near its face. That potential, with D3's dispersion, laid the sheet on the film and set the stack's height. Then r²SCAN+rVV10 relaxed its atoms for up to about eight steps at Γ, and r²SCAN at one other k-point lined up the sheet and the film's middle by the potentials at their atoms. The insulator's edges are medians over 6 cells of the glass alone, which PET-MAD quenched and r²SCAN relaxed. They are from PBE0 with 1/ε∞ of exact exchange, in one snapshot of PET-MAD's zero-point and 300 K vibrations. The sheet is cut from the 2H crystal, as r²SCAN+rVV10 relaxes that. Its edges are the free sheet's in HSE06, each moved as spin–orbit coupling moves r²SCAN's. The code is our DFT code, but for the crystal, the spin–orbit shifts and the glass's ε∞, which are VASP's.", "check_against_measurements": {"summary": "This method failed its check, against 20 barriers for holes by photoemission on MoS₂ and WS₂ of one or more layers. A change of insulator was 1.31 eV off (root mean square), where 0.5 was allowed and predicting no change gives 1.28. The values were 1.0 eV off, and the worst, one each of TiO₂ and ZnO, 2.5 eV. Three changes of channel on silica were 0.95 eV off, against 0.57. Six conduction edges by internal photoemission were from 0.4 eV too low to 1.4 eV too high. These figures are from before hydrogen was tethered to the anions in the melt. The channel's gap, which the barrier for electrons subtracts, is unchecked, as are the density, the permittivity and the bonds.", "properties": {}}, "caveats": ["The barriers rest on the dipoles of the film's faces, which the potential and the assumed amount of hydrogen set, and the standard errors leave that out. The potential feels no long-range field, and nothing keeps a film unpolarised. So a stack's barriers are for the film's middle, between faces whose own can differ by 2 eV. An insulator that is grown on a sheet may meet it quite differently, and its screening of the sheet's gap isn't included.", "A stack has a gap if r²SCAN gives it over 0.3 eV at its one k-point. The others are averaged in, and the mean is unsound if they are the majority.", "By our own rule, a cell is partly crystallised if its cations' strongest Bragg peak is over half a perfect crystal's. Glassy ones have 0.15 to 0.4 of it, and some lie between.", "The hybrid's gaps of these glasses can miss those of real films by about 2 eV either way. Silica's is 9.9 eV against a measured 8.9 (Afanas'ev and Stesmans, 2000).", "The quick quench leaves defects in some films, such as molecules of water, or silicon with under four anions."], "this_stack": {"electron_barrier_ev": 1.849, "hole_barrier_ev": 1.684, "r2scan_gap_at_one_k_point_ev": 2.292}, "mean_of_all_stacks": {"electron_barrier_ev": 1.568, "hole_barrier_ev": 1.964, "percent_with_a_gap": 100.0}, "partly_crystallised": false, "strongest_bragg_peak_of_the_cations": 0.239, "closest_pair_across_without_hydrogen": {"atoms": "Se–O", "angstrom": 3.09}, "hydrogens_on_no_anion": 0, "quench_ps": 13.8, "structure_from_learned_potential": {"lattice_angstrom": [[11.424, 0.0, 0.0], [-5.712, 9.894, 0.0], [0.0, 0.0, 25.234]], "sites_fractional": [["W", 0.165, 0.6632, 0.0686], ["Se", 0.832, 0.3291, 0.003], ["Se", 0.8319, 0.3291, 0.1346], ["W", 0.331, 0.995, 0.0691], ["Se", 0.9988, 0.6627, 0.0025], ["Se", 0.9985, 0.6625, 0.1347], ["W", 0.1637, 0.1605, 0.0684], ["Se", 0.8316, 0.829, 0.0028], ["Se", 0.8316, 0.8288, 0.135], ["W", 0.3322, 0.4954, 0.0684], ["Se", 0.9976, 0.1613, 0.0026], ["Se", 0.9982, 0.162, 0.1346], ["W", 0.4987, 0.8291, 0.0691], ["Se", 0.1653, 0.4957, 0.0028], ["Se", 0.1636, 0.4949, 0.1335], ["W", 0.5002, 0.3297, 0.0685], ["Se", 0.1648, 0.9945, 0.0027], ["Se", 0.1642, 0.995, 0.1348], ["W", 0.6656, 0.6623, 0.0689], ["Se", 0.3321, 0.3285, 0.0028], ["Se", 0.332, 0.3263, 0.1331], ["W", 0.8316, 0.9952, 0.0689], ["Se", 0.4987, 0.6624, 0.003], ["Se", 0.4981, 0.6618, 0.1346], ["W", 0.6656, 0.1622, 0.0691], ["Se", 0.3323, 0.8292, 0.003], ["Se", 0.3318, 0.829, 0.1348], ["W", 0.8321, 0.4962, 0.0687], ["Se", 0.4977, 0.1617, 0.0038], ["Se", 0.4991, 0.1625, 0.1348], ["W", 0.998, 0.8287, 0.0688], ["Se", 0.6659, 0.4963, 0.0026], ["Se", 0.6659, 0.4959, 0.1347], ["W", 0.9977, 0.3277, 0.0685], ["Se", 0.6651, 0.9955, 0.0031], ["Se", 0.6652, 0.9958, 0.135], ["Hf", 0.5337, 0.9876, 0.5526], ["O", 0.6577, 0.7287, 0.3377], ["N", 0.9242, 0.539, 0.8488], ["Hf", 0.2426, 0.1131, 0.6518], ["Hf", 0.8892, 0.5829, 0.7739], ["O", 0.0613, 0.0209, 0.4018], ["Hf", 0.9885, 0.6536, 0.6127], ["Hf", 0.1652, 0.8427, 0.497], ["O", 0.2536, 0.6449, 0.2527], ["O", 0.9449, 0.3551, 0.2798], ["Hf", 0.0757, 0.2293, 0.6888], ["O", 0.947, 0.2772, 0.6462], ["Hf", 0.9862, 0.8411, 0.7063], ["O", 0.9568, 0.0768, 0.5084], ["O", 0.3214, 0.5357, 0.5022], ["O", 0.8987, 0.5512, 0.4659], ["Hf", 0.0123, 0.5918, 0.3952], ["O", 0.8803, 0.7671, 0.7757], ["N", 0.3598, 0.5268, 0.6213], ["O", 0.6133, 0.2059, 0.3107], ["O", 0.2929, 0.1518, 0.3271], ["O", 0.1002, 0.5168, 0.4498], ["O", 0.9493, 0.4543, 0.7393], ["O", 0.5594, 0.1808, 0.4319], ["Hf", 0.2537, 0.4936, 0.4211], ["O", 0.6509, 0.1825, 0.8932], ["O", 0.4345, 0.9311, 0.6272], ["O", 0.7129, 0.2161, 0.7852], ["O", 0.3873, 0.0015, 0.36], ["O", 0.1623, 0.0071, 0.5328], ["O", 0.3499, 0.4714, 0.349], ["O", 0.1401, 0.2073, 0.6102], ["O", 0.853, 0.4273, 0.3676], ["O", 0.1234, 0.2705, 0.3126], ["O", 0.6749, 0.275, 0.6695], ["Hf", 0.6394, 0.8948, 0.3379], ["Hf", 0.9764, 0.0999, 0.3459], ["O", 0.485, 0.599, 0.7843], ["O", 0.7957, 0.7911, 0.6819], ["Hf", 0.2781, 0.9039, 0.7779], ["O", 0.5418, 0.8894, 0.8453], ["O", 0.2674, 0.721, 0.793], ["O", 0.8965, 0.1288, 0.7263], ["O", 0.6977, 0.5103, 0.7764], ["Hf", 0.5103, 0.7187, 0.4965], ["O", 0.8107, 0.0585, 0.3046], ["O", 0.3235, 0.2792, 0.5195], ["Hf", 0.4951, 0.0745, 0.6812], ["Hf", 0.3682, 0.7145, 0.6298], ["N", 0.0998, 0.679, 0.5433], ["O", 0.8814, 0.9996, 0.6114], ["Hf", 0.1604, 0.1374, 0.4698], ["O", 0.2981, 0.0179, 0.7114], ["O", 0.519, 0.3951, 0.318], ["O", 0.5045, 0.871, 0.2836], ["O", 0.0804, 0.3773, 0.554], ["O", 0.6681, 0.0645, 0.3865], ["Hf", 0.2642, 0.3981, 0.5614], ["Hf", 0.9892, 0.4759, 0.5164], ["O", 0.1645, 0.4169, 0.7239], ["Hf", 0.6471, 0.3342, 0.5954], ["O", 0.4683, 0.9626, 0.755], ["Hf", 0.5567, 0.5514, 0.3764], ["Hf", 0.782, 0.6176, 0.5057], ["Hf", 0.1776, 0.9431, 0.3583], ["O", 0.3658, 0.022, 0.8385], ["O", 0.5927, 0.7988, 0.6334], ["O", 0.9247, 0.2198, 0.3904], ["Hf", 0.1385, 0.456, 0.2893], ["O", 0.1622, 0.6551, 0.6515], ["Hf", 0.8797, 0.8169, 0.4117], ["O", 0.4331, 0.1794, 0.633], ["O", 0.6263, 0.669, 0.5349], ["O", 0.5412, 0.1726, 0.5447], ["O", 0.4649, 0.6187, 0.4257], ["Hf", 0.6768, 0.6683, 0.7542], ["O", 0.3076, 0.1185, 0.4347], ["Hf", 0.5572, 0.0629, 0.8341], ["Hf", 0.9147, 0.1808, 0.5725], ["O", 0.9072, 0.6381, 0.685], ["Hf", 0.6567, 0.6557, 0.6182], ["Hf", 0.9679, 0.9153, 0.5626], ["O", 0.0731, 0.0472, 0.7044], ["N", 0.3676, 0.6757, 0.7088], ["N", 0.9489, 0.8205, 0.485], ["O", 0.86, 0.46, 0.5829], ["O", 0.0934, 0.7596, 0.7491], ["O", 0.1839, 0.8109, 0.4194], ["O", 0.5054, 0.3726, 0.4179], ["O", 0.1788, 0.3011, 0.435], ["Hf", 0.4721, 0.7682, 0.7808], ["Hf", 0.3219, 0.7808, 0.3187], ["O", 0.4254, 0.7735, 0.5525], ["Hf", 0.7999, 0.0914, 0.4524], ["O", 0.0215, 0.9623, 0.3079], ["O", 0.6646, 0.0621, 0.6922], ["O", 0.8132, 0.9512, 0.4], ["Hf", 0.4807, 0.2594, 0.486], ["Hf", 0.8094, 0.255, 0.3367], ["O", 0.2871, 0.2839, 0.6949], ["O", 0.2871, 0.4273, 0.24], ["O", 0.857, 0.2499, 0.5025], ["Hf", 0.477, 0.9732, 0.4275], ["O", 0.5898, 0.4609, 0.6081], ["O", 0.6589, 0.846, 0.748], ["Hf", 0.7438, 0.9455, 0.6773], ["N", 0.174, 0.5776, 0.3524], ["O", 0.7165, 0.0929, 0.5846], ["O", 0.9735, 0.7435, 0.3693], ["O", 0.7127, 0.642, 0.4321], ["O", 0.1905, 0.8375, 0.3005], ["Hf", 0.4765, 0.2192, 0.3658], ["O", 0.081, 0.8933, 0.6287], ["O", 0.4529, 0.8151, 0.3828], ["N", 0.6115, 0.9391, 0.4825], ["N", 0.8469, 0.7095, 0.5817], ["Hf", 0.1615, 0.5978, 0.7272], ["Hf", 0.3251, 0.3295, 0.2991], ["O", 0.6466, 0.4175, 0.5145], ["Hf", 0.8209, 0.2577, 0.7099], ["Hf", 0.3743, 0.4924, 0.7016], ["O", 0.5734, 0.5672, 0.6914], ["O", 0.3726, 0.9438, 0.497], ["H", 0.3132, 0.6673, 0.2227], ["H", 0.2926, 0.4295, 0.2018], ["H", 0.9911, 0.9096, 0.2761], ["H", 0.5647, 0.1142, 0.2968], ["H", 0.7571, 0.2936, 0.8089], ["H", 0.0041, 0.531, 0.8613], ["H", 0.8671, 0.5306, 0.8809], ["H", 0.6278, 0.2096, 0.9257]]}, "structure_after_r2scan": {"lattice_angstrom": [[11.424, 0.0, 0.0], [-5.712, 9.894, 0.0], [0.0, 0.0, 25.234]], "sites_fractional": [["W", 0.1338, 0.6118, 0.0716], ["Se", 0.8019, 0.2786, 0.0062], ["Se", 0.8003, 0.2778, 0.1383], ["W", 0.3008, 0.9464, 0.0715], ["Se", 0.9671, 0.6116, 0.0056], ["Se", 0.9681, 0.612, 0.1383], ["W", 0.1334, 0.1108, 0.0716], ["Se", 0.8008, 0.7785, 0.0056], ["Se", 0.801, 0.7787, 0.138], ["W", 0.3004, 0.4445, 0.0718], ["Se", 0.967, 0.1117, 0.0056], ["Se", 0.9673, 0.1113, 0.1383], ["W", 0.4683, 0.78, 0.0712], ["Se", 0.134, 0.4447, 0.0056], ["Se", 0.133, 0.4452, 0.1378], ["W", 0.4681, 0.2777, 0.0715], ["Se", 0.1335, 0.9448, 0.0053], ["Se", 0.134, 0.945, 0.1381], ["W", 0.6349, 0.6116, 0.0717], ["Se", 0.3009, 0.2781, 0.0055], ["Se", 0.3013, 0.2762, 0.1372], ["W", 0.8002, 0.9452, 0.0718], ["Se", 0.4675, 0.6116, 0.0057], ["Se", 0.4686, 0.6134, 0.1371], ["W", 0.6337, 0.1114, 0.0717], ["Se", 0.3007, 0.7791, 0.0052], ["Se", 0.3012, 0.78, 0.1369], ["W", 0.8014, 0.4453, 0.0721], ["Se", 0.4673, 0.1112, 0.0053], ["Se", 0.4676, 0.1117, 0.1382], ["W", 0.9676, 0.7783, 0.0719], ["Se", 0.6351, 0.4451, 0.0056], ["Se", 0.6341, 0.4448, 0.1381], ["W", 0.9675, 0.2782, 0.0721], ["Se", 0.6345, 0.9461, 0.0049], ["Se", 0.634, 0.9454, 0.1382], ["Hf", 0.5438, 0.9965, 0.5522], ["O", 0.6732, 0.7389, 0.3387], ["N", 0.9097, 0.5439, 0.8451], ["Hf", 0.2515, 0.1362, 0.6517], ["Hf", 0.8922, 0.6075, 0.77], ["O", 0.0743, 0.0292, 0.4011], ["Hf", 0.9865, 0.653, 0.6122], ["Hf", 0.1736, 0.8484, 0.4948], ["O", 0.2722, 0.6541, 0.2542], ["O", 0.9569, 0.3626, 0.2789], ["Hf", 0.0855, 0.2543, 0.6962], ["O", 0.9475, 0.2719, 0.6493], ["Hf", 0.991, 0.8662, 0.7024], ["O", 0.9703, 0.0884, 0.5062], ["O", 0.3272, 0.545, 0.5016], ["O", 0.9034, 0.5529, 0.4647], ["Hf", 0.0202, 0.5962, 0.3943], ["O", 0.8864, 0.7926, 0.7722], ["N", 0.3522, 0.5377, 0.6209], ["O", 0.6228, 0.2119, 0.3103], ["O", 0.3013, 0.1582, 0.3258], ["O", 0.1076, 0.5226, 0.4498], ["O", 0.9578, 0.4818, 0.7372], ["O", 0.571, 0.1889, 0.431], ["Hf", 0.2635, 0.5029, 0.4201], ["O", 0.6398, 0.1892, 0.9001], ["O", 0.4502, 0.9467, 0.6282], ["O", 0.7117, 0.2453, 0.7877], ["O", 0.397, 0.0076, 0.3595], ["O", 0.1744, 0.015, 0.5286], ["O", 0.3594, 0.479, 0.3478], ["O", 0.1476, 0.2212, 0.6078], ["O", 0.8603, 0.4332, 0.3665], ["O", 0.1345, 0.2788, 0.3116], ["O", 0.6809, 0.2905, 0.6695], ["Hf", 0.6523, 0.9042, 0.3388], ["Hf", 0.9895, 0.1109, 0.3469], ["O", 0.494, 0.6271, 0.7809], ["O", 0.8021, 0.8175, 0.6771], ["Hf", 0.2845, 0.9284, 0.7766], ["O", 0.555, 0.9156, 0.8426], ["O", 0.2775, 0.7474, 0.7919], ["O", 0.9372, 0.201, 0.7464], ["O", 0.7023, 0.5369, 0.772], ["Hf", 0.5165, 0.7272, 0.4956], ["O", 0.8234, 0.0687, 0.3055], ["O", 0.3356, 0.2897, 0.5178], ["Hf", 0.5077, 0.0942, 0.6811], ["Hf", 0.3559, 0.7217, 0.6252], ["N", 0.104, 0.6864, 0.5433], ["O", 0.8918, 0.0059, 0.607], ["Hf", 0.1753, 0.149, 0.468], ["O", 0.3099, 0.0441, 0.7106], ["O", 0.5273, 0.402, 0.3172], ["O", 0.516, 0.8792, 0.2851], ["O", 0.0872, 0.3869, 0.554], ["O", 0.6783, 0.0711, 0.3866], ["Hf", 0.2707, 0.407, 0.5609], ["Hf", 0.9949, 0.482, 0.5153], ["O", 0.1814, 0.4477, 0.7274], ["Hf", 0.6489, 0.345, 0.5962], ["O", 0.4766, 0.9881, 0.7546], ["Hf", 0.5665, 0.5585, 0.3755], ["Hf", 0.7906, 0.6259, 0.5031], ["Hf", 0.1865, 0.9495, 0.3558], ["O", 0.3686, 0.0399, 0.8385], ["O", 0.5903, 0.8009, 0.6246], ["O", 0.9344, 0.2297, 0.3908], ["Hf", 0.1501, 0.4639, 0.2886], ["O", 0.1585, 0.6656, 0.6514], ["Hf", 0.8895, 0.8233, 0.4088], ["O", 0.4407, 0.1953, 0.631], ["O", 0.6368, 0.6806, 0.5324], ["O", 0.5583, 0.1829, 0.5449], ["O", 0.4751, 0.6228, 0.426], ["Hf", 0.6846, 0.6977, 0.7494], ["O", 0.3232, 0.1339, 0.432], ["Hf", 0.5613, 0.0851, 0.8354], ["Hf", 0.9296, 0.1902, 0.5731], ["O", 0.9062, 0.6593, 0.6827], ["Hf", 0.6702, 0.6701, 0.615], ["Hf", 0.982, 0.9268, 0.5599], ["O", 0.0782, 0.0708, 0.7057], ["N", 0.3743, 0.7025, 0.7048], ["N", 0.9604, 0.8252, 0.4818], ["O", 0.8653, 0.4643, 0.5836], ["O", 0.1001, 0.7843, 0.746], ["O", 0.1969, 0.8171, 0.4176], ["O", 0.5225, 0.383, 0.4172], ["O", 0.1885, 0.3104, 0.4329], ["Hf", 0.4838, 0.798, 0.7765], ["Hf", 0.3333, 0.7903, 0.3203], ["O", 0.4259, 0.7841, 0.5493], ["Hf", 0.8121, 0.0998, 0.4528], ["O", 0.0242, 0.9659, 0.3084], ["O", 0.6833, 0.0856, 0.6956], ["O", 0.8259, 0.9612, 0.4004], ["Hf", 0.4935, 0.2679, 0.4851], ["Hf", 0.8197, 0.2618, 0.3354], ["O", 0.2963, 0.3082, 0.6944], ["O", 0.2902, 0.4265, 0.2374], ["O", 0.8602, 0.2525, 0.5059], ["Hf", 0.4878, 0.9823, 0.427], ["O", 0.5946, 0.4753, 0.6069], ["O", 0.6609, 0.8692, 0.7388], ["Hf", 0.7312, 0.957, 0.6608], ["N", 0.183, 0.5843, 0.3524], ["O", 0.724, 0.082, 0.5911], ["O", 0.986, 0.75, 0.3678], ["O", 0.7233, 0.6498, 0.4306], ["O", 0.2027, 0.8457, 0.2984], ["Hf", 0.4856, 0.2271, 0.3652], ["O", 0.0939, 0.9228, 0.6278], ["O", 0.4642, 0.8207, 0.3842], ["N", 0.6226, 0.9485, 0.4829], ["N", 0.859, 0.7216, 0.579], ["Hf", 0.1708, 0.6224, 0.7284], ["Hf", 0.3347, 0.3359, 0.2978], ["O", 0.6546, 0.4269, 0.5155], ["Hf", 0.8307, 0.2774, 0.7156], ["Hf", 0.383, 0.518, 0.7011], ["O", 0.5804, 0.5912, 0.6878], ["O", 0.3834, 0.9577, 0.496], ["H", 0.329, 0.6874, 0.2233], ["H", 0.3491, 0.4921, 0.2116], ["H", 0.9868, 0.9095, 0.2777], ["H", 0.5736, 0.1197, 0.297], ["H", 0.7602, 0.3259, 0.8102], ["H", 0.9811, 0.5243, 0.8594], ["H", 0.8557, 0.5465, 0.8765], ["H", 0.6595, 0.2756, 0.9138]]}, "definitions": "The barrier for holes is the channel's valence edge less the insulator's, and that for electrons is the insulator's conduction edge less the channel's. By our own rule, the glass's valence edge passes over one filled level for every 20 anions, which in oxides usually puts it 0.2 to 0.7 eV under the highest, and with nitrogen can put it further. Its conduction edge passes over up to as many empty levels that are spread over fewer than ten atoms.", "run_times": ["r²SCAN and HSE06 on the channel in our DFT code, 2 runs (3 to 12 atoms): 24 to 45 s each on 16 vCPUs (AMD EPYC, Intel Xeon).", "melt, quench and vibrations of the glass with PET-MAD, 6 runs (99 atoms): 1,754 to 2,446 s each on 4 vCPUs (AMD EPYC).", "r²SCAN relaxation of the glass in our DFT code, 6 runs (99 atoms): 129 to 827 s each on 16 vCPUs (AMD EPYC, Intel Xeon).", "levels of the glass in our DFT code, once with HSE06 and twice with dielectric-dependent PBE0, 6 runs (99 atoms): 423 to 873 s each on 16 vCPUs (AMD EPYC, Intel Xeon).", "melt and quench of the film with PET-MAD, 16 runs (131 atoms): 1,026 to 1,591 s each on 4 vCPUs (AMD EPYC, Intel Xeon).", "relaxation of the sheet on the film with PET-MAD and D3, 16 runs (167 atoms): 331 to 886 s each on 4 vCPUs (AMD EPYC).", "r²SCAN+rVV10 relaxation of the stack in our DFT code, 16 runs (167 atoms): 111 to 296 s each on 16 vCPUs (AMD EPYC, Intel Xeon)."]}